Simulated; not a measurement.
{"formula": "Sr4Fe3O10", "space_group": "I4/mmm", "property": "magnetic ordering temperature, exchange couplings and magnons", "method": {"name": "r²SCAN linear response, with a classical Monte Carlo", "program": "The DFT code and UppASD 6.0.2"}, "notes": ["These values belong to the calculated collinear order, which may well not be the real one, and another order would have others.", "The spins are turned slightly, with all the electrons free to relax, and the energy is mapped on E = −Σ J e·e over pairs of unit vectors, so a positive J favours parallel spins.", "The magnons are from linear spin-wave theory without anisotropy, and the long waves depend too much on distant couplings to be settled. The higher magnons would be broadened by the electrons' spin flips.", "The response leaves out the U with which the crystal was relaxed.", "The Curie–Weiss temperature is much rougher than an ordering temperature, and can have the wrong sign where couplings compete.", "A coupling's neighbours are the number of such pairs that an atom of its first site has, on average.", "An element's sites are numbered as they come in the structure.", "The remaining notes are on the crystal's structure and ground state.", "r²SCAN+U can choose the wrong magnetic order, or give one to a crystal that really has none."], "caution": "Some of these results are doubtful; see the notes after them.", "values": {"curie_temperature_K": null, "mean_field_temperature_K": 797, "curie_weiss_temperature_K": 783, "model_keeps_the_order": true, "magnon_bandwidth_meV": 246, "mean_spins_with_what_they_induce_μB": {"Fe1": 4.11, "Fe2": 3.87}, "chief_couplings": [{"pair": "Fe1–Fe1", "distance_Å": 3.85, "neighbours": 4, "J_meV": 41.9}, {"pair": "Fe1–Fe1", "distance_Å": 7.71, "neighbours": 4, "J_meV": -4.6}, {"pair": "Fe2–Fe2", "distance_Å": 3.85, "neighbours": 4, "J_meV": 55.9}, {"pair": "Fe2–Fe2", "distance_Å": 5.45, "neighbours": 4, "J_meV": -2.4}, {"pair": "Fe2–Fe2", "distance_Å": 7.71, "neighbours": 4, "J_meV": -3.6}, {"pair": "Fe2–Fe2", "distance_Å": 8.66, "neighbours": 4, "J_meV": -0.34}, {"pair": "Fe2–Fe2", "distance_Å": 8.66, "neighbours": 8, "J_meV": -0.02}, {"pair": "Fe1–Fe2", "distance_Å": 3.88, "neighbours": 2, "J_meV": 40.9}, {"pair": "Fe1–Fe2", "distance_Å": 5.47, "neighbours": 8, "J_meV": -3.2}]}, "structure": {"cell": {"a": 3.854, "c": 27.803}, "sites": [["Sr", "4e", 0, 0, 0.2985], ["Sr", "4e", 0, 0, 0.4315], ["Fe", "2a", 0, 0, 0], ["Fe", "4e", 0, 0, 0.1395], ["O", "4c", 0, 0.5, 0], ["O", "4e", 0, 0, 0.0704], ["O", "4e", 0, 0, 0.2086], ["O", "8g", 0, 0.5, 0.1386]], "relaxed_in": "r²SCAN+U (U = 2.5 eV on Fe)", "starting_structure": "a calculated one from the Alexandria database"}, "ground_state": {"method": "r²SCAN+U", "program": "dft", "energy_above_hull_meV_per_atom": 0, "magnetic_order": "ferromagnetic", "kind_of_order_is_decided_in_this_method": false}, "notes_on_the_results": {"notes": ["An oxide or a halide without a gap is often a false metal, whose couplings can be far from the real crystal's.", "In this calculation it is a metal. The moments on O1 (0.18 μB), O2 (0.15 μB), O3 (0.13 μB) and O4 (0.17 μB) count as induced, and not as spins. Induced moments are by Hirshfeld's partitioning.", "All of one atom's couplings add up to: Fe1 +181, Fe2 +215 meV. The model fades them out between 12 and 24 Å, and each sum is of the faded ones, though the chief couplings are given whole.", "This order isn't quite stable in the model, but cooling it in UppASD finds nothing that is lower by a thousandth of its energy.", "In a classical Monte Carlo (UppASD) it orders at 299 K, against 797 K in mean field. In two directions or three the order has next to no stiffness against a slow twist, since its couplings are weak there, or cancel. The Monte Carlo's figure then rests on what little holds the order together, and on the shape of the sample that was simulated, so it isn't given as a value. Whether and where the real crystal orders would also depend on quantum fluctuations and on the anisotropy, which is left out.", "The response is on a k-mesh of 675 points, with a smearing of 0.1 eV.", "A metal's distant couplings converge slowly. In our test on 142 metals of up to 16 atoms, by the force theorem, a k-mesh 1.5 times as fine, with the couplings faded out by 36 Å, changed the mean-field temperature by a median 1%. It changed those stiffnesses and magnon speeds that we would give as values by a median 3%, and one in ten by over 14%, and it reversed the order's stability against small turns in 9 of the metals.", "The remaining notes are on the crystal's structure and ground state.", "The magnetic order is undecided, since the lowest states are too close to rank with confidence.", "The Fe ions lie on a symmetry axis and, by a rough count from the net moment, may have their d level partly filled, and no run started from a Jahn–Teller distortion that alternates from ion to ion. So r²SCAN+U could have missed a gap that needs such a distortion, or an order of the orbitals or charges.", "The crystal comes out as a metal with its U, which suits insulators: a U favours moments, and an order of charges or orbitals that would open a gap can be missed."]}, "run_times": {"this_property": ["r²SCAN single point (17 atoms, 81 k-points, spin-polarised, light settings): 25 s on 4 vCPUs (AMD EPYC).", "r²SCAN single point with exchange couplings (17 atoms, 675 k-points, spin-polarised): 13 min on 8 vCPUs (Intel Xeon).", "UppASD, classical Heisenberg Monte Carlo temperature scan with the model's ground state and spin waves (3 spins and 1,242 couplings per cell, supercells of some thousands of spins): 12 min on 2 vCPUs (AMD EPYC).", "Together these used 2.2 vCPU-hours."]}}